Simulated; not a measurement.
{"formula": "Cd2GeO4", "space_group": "Pnma", "property": "the gap, split-off energies, and Rashba and valley splittings of an insulator", "method": {"name": "a study of the band edges with spin–orbit coupling, starting from the crystal as relaxed in r²SCAN", "program": "dft", "settings": {"functional": "r2SCAN"}, "run_in": "r²SCAN with spin–orbit coupling", "as_run": ["The DFT code calculated the crystal again in r²SCAN with spin–orbit coupling, self-consistently and with no atom moved."], "in_general": "The DFT code finds the band edges self-consistently with spin–orbit coupling, on the ground state's structure. A Rashba or other linear coefficient is half the slope at which the spins' branches part, from where time reversal joins them. In r²SCAN, split-off energies lie typically 5% under the measurements in Carrier and Wei (arXiv:cond-mat/0403409). One giant Rashba splitting matches Sakano's photoemission (arXiv:1205.3005). The gaps are too narrow. The DFT code gives the levels and spins. Our own scripts take their differences and slopes, and take the crystal field out of a split-off energy by Hopfield's model."}, "notes": ["The DFT code calculated the crystal again in r²SCAN with spin–orbit coupling, self-consistently and with no atom moved.", "The crystal has an inversion, which with time reversal keeps every level twofold, so no band's spins are split."], "structure": {"cell": {"a": 11.179, "b": 6.597, "c": 5.22}, "sites": [["Cd", "4a", 0, 0, 0], ["Cd", "4c", 0.2197, 0.25, 0.4883], ["Ge", "4c", 0.4017, 0.25, 0.933], ["O", "4c", 0.0471, 0.25, 0.7105], ["O", "4c", 0.4038, 0.25, 0.2668], ["O", "8d", 0.1652, 0.539, 0.2801]], "relaxed_in": "r²SCAN", "starting_structure": "a measured one from the Crystallography Open Database"}, "values": {"band_gap_with_spin–orbit_coupling_in_r²SCAN_in_eV": 1.75, "split-off_energy_of_the_valence_edge_in_r²SCAN_in_eV": null, "spin_splitting_at_the_valence_edge_in_r²SCAN_in_meV": 0, "linear_coefficient_of_the_valence_edge's_spin_splitting_in_r²SCAN_in_eV_Å": 0, "share_of_Rashba's_pattern_in_the_valence_edge's_spins_in_r²SCAN_in_%": 0, "share_of_the_valence_edge's_spins_on_one_axis_in_r²SCAN_in_%": null, "overall_share_of_the_valence_edge's_spins_on_one_axis_in_r²SCAN_in_%": null, "split-off_energy_of_the_conduction_edge_in_r²SCAN_in_eV": null, "spin_splitting_at_the_conduction_edge_in_r²SCAN_in_meV": 0, "linear_coefficient_of_the_conduction_edge's_spin_splitting_in_r²SCAN_in_eV_Å": 0, "share_of_Rashba's_pattern_in_the_conduction_edge's_spins_in_r²SCAN_in_%": 0, "share_of_the_conduction_edge's_spins_on_one_axis_in_r²SCAN_in_%": null, "overall_share_of_the_conduction_edge's_spins_on_one_axis_in_r²SCAN_in_%": null, "valley_splitting_of_the_valence_edge_in_r²SCAN_in_meV": 0}, "notes_on_the_results": {"notes": ["Band gap with the coupling: 1.75 eV, direct, at Γ, against 1.75 eV without it.", "Without the coupling, neither edge is a threefold level that lies clear of the other bands, so no split-off energy is given."]}, "run_times": {"this_calculation": ["r²SCAN+SOC single point with band energies (28 atoms, 24 k-points, with a search for the band edges over many further k-points): 30 s on 16 vCPUs (Intel Xeon)."]}}